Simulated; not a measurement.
{"formula": "LaPd2Ag", "space_group": "Pmmn", "property": "optical response and colour of a metal", "method": {"name": "r²SCAN", "program": "dft", "known_error": "In our tests on 21 metals, its reflectance near 633 nm missed the measured one by 4 percentage points in the median, but by 19 to 28 in copper, TiN and AuAl₂, and in an earlier test by 38 in VN."}, "notes": ["The spectrum is that of independent particles, without local fields or spin–orbit coupling. The free electrons' damping isn't calculated, but taken as 0.1 eV. The transitions between bands are smeared by 0.1 eV, and their lifetimes, which would smooth peaks and dips, are left out.", "A reflectance is a flat surface's at normal incidence, and the colour is that of its mirror reflection in daylight. They and ε are means over polarisations. The film is free-standing and has that mean ε, and the sunlight is AM1.5G. The sphere is far smaller than the wavelength, and a value for a range is a mean over photon energy. The dip is the lowest clear local minimum from 390 to 750 nm, and its place is only rough.", "r²SCAN puts the filled d bands of Ag too high, so any transitions from them begin too low, in a true metal by some tenths of an eV. r²SCAN misplaces the f levels of La, so the transitions from or to them are unreliable.", "The lowest plasmon is taken as the first energy at which ε₁ rises through zero with an ε₂ under 2, or under 5 if that zero is sharp. The strongest peak of energy loss can lie far higher. Over 8 eV ε₁ often grazes zero, so the plasmon can be many eV wide, and another zero could have counted. Its energy hasn't been tested against measurement."], "structure": {"origin_choice": 2, "cell": {"a": 4.695, "b": 6.3, "c": 5.556}, "sites": [["La", "2a", 0.25, 0.25, 0.1646], ["Pd", "4e", 0.25, 0.0231, 0.6591], ["Ag", "2b", 0.25, 0.75, 0.2606]], "relaxed_in": "r²SCAN", "starting_structure": "a calculated one from the Alexandria database"}, "values": {"unscreened_plasma_energy_of_free_electrons_eV": 4.08, "least_unscreened_plasma_energy_over_polarisations_eV": 2.97, "polarisation_of_plasmon_and_onset": "along a", "lowest_plasmon_eV": 9.71, "interband_onset_eV": null, "reflectance_percent": {"450 nm": 42, "550 nm": 44, "633 nm": 44, "650 nm": 46}, "permittivity_at_633_nm": {"ε1": 1.1, "ε2": 13}, "dip_in_reflectance": {"wavelength_nm": 470, "reflectance_percent": 42}, "interband_ε2": {"0.5 eV": 44, "0.75 eV": 33, "1 eV": 26, "1.25 eV": 20, "1.5 eV": 16, "2 eV": 13, "3 eV": 13, "5 eV": 7.4}, "colour_CIELAB": {"L*": 72, "a*": 0, "b*": 1, "C*": 1}, "sunlight_absorbed_by_an_opaque_piece_percent": 46, "daylight_through_a_10_nm_film_percent": 34, "width_of_hyperbolic_range_eV": 0.0, "absorption_of_a_small_sphere_in_water_um2_per_um3": {"400 to 700 nm": 17, "700 to 1350 nm": 7.0}, "mean_interband_ε2_from_800_to_2500_nm": 26}, "ground_state": {"method": "r²SCAN", "program": "dft", "energy_above_hull_meV_per_atom": 64, "magnetic_order": "none"}, "notes_on_the_results": {"notes": ["The free electrons' plasma energy is 4.08 eV (4.8 along a, 4.3 along b and 3.0 along c). The plasmon is given for light polarised along a, where the crystal conducts best. That polarisation's ε₁ first rises through zero at 2.00 eV, but with an ε₂ of 8.8 that is too damped to count as a plasmon. The lowest zero that is sharp, or has little loss, is the plasmon at 9.71 eV.", "For light polarised along a, the ε₂ of the transitions between bands is already over 1 at 0.3 eV, the lowest energy that is looked at, so no onset is given. A clear window, in which it stays under 1 just above the plasmon, is looked for only where the plasmon lies under 5 eV.", "At 633 nm, by axis, ε is −0.50 + 8.5i along a, 0.05 + 18i along b and 3.9 + 12i along c. Depending on the polarisation, it reflects 41% along a, 52% along b and 41% along c, a contrast of 11 points.", "The absorption of a small sphere of it in water has no strong, clear peak between 0.5 and 5 eV, but rises to 66 μm² per μm³ by 5 eV. The sphere's plasmon needs ε₁ near −3.5 and a small ε₂.", "From 2.09 eV to 3.58 eV, ε₁ is negative for one polarisation and positive for another, and that is the widest of several such stretches. But to count as hyperbolic it has to be larger in size than ε₂ in both, and no such range is 0.05 eV wide. Within that stretch it comes nearest at 2.44 eV, where ε is 2.1 + 9.9i along a, −2.4 + 14i along b and 6.9 + 13i along c."]}, "run_times": {"this_property": ["r²SCAN single point with independent-particle optics (8 atoms, 360 k-points, 180-point k-mesh for the optics, 160 bands, k·p interpolation between the k-points): 90 s on 4 vCPUs (AMD EPYC)."]}}